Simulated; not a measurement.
{"formula": "KLi2AsSe4", "space_group": "I-42m", "property": "point defect", "of": {"defect": "Se vacancy"}, "method": {"name": "r²SCAN+rVV10 supercell at one k-point, searched from several starting structures in PBEsol, corrected for its size, and set against HSE06's band edges", "program": "VASP 6.6.1, with our DFT code for the band edges and the permittivity, and pydefect 0.10.1 for the correction", "known_error": "Seven anion vacancies' levels were 0.6 eV from measured ones on average; formation energies were 0.5 eV off for Schottky and Frenkel pairs, nearly all in halides, and a like calculation of neutral oxygen vacancies was 0.8 eV off."}, "notes": ["Charges from +2 to 0 were calculated, in a supercell of 48 atoms whose images lie 10.9 Å apart. There, at one mean-value k-point, away from Γ, VASP relaxed seven defect structures with PBEsol, and then, with r²SCAN+rVV10, the best at each charge that the defect held. A relaxation stops, often at its first step in the second functional, once it is predicted to gain under 4 meV more in the first or 8 meV in the second, and that gain is counted. One that runs out of steps may have up to 50 meV left. The size correction (after Kumagai and Oba) uses a static permittivity of 7.4 to 8.5 by axis.", "Only the nearest neighbours are listed, so longer bonds may be left out.", "The remaining notes are on the crystal's structure and ground state.", "The gap in r²SCAN+rVV10 is typically 20 to 30% too narrow, by our tests."], "caution": "Some of these results are doubtful; see the notes after them.", "structure": {"cell": {"a": 6.912, "c": 8.443}, "sites": [["K", "2a", 0, 0, 0], ["Li", "4d", 0, 0.5, 0.25], ["As", "2b", 0, 0, 0.5], ["Se", "8i", 0.1954, 0.1954, 0.343]], "relaxed_in": "r²SCAN+rVV10", "starting_structure": "a calculated one from the Alexandria database"}, "values": {"host_band_gap_eV": 1.79, "stable_charges": [1, 0], "further_charges_may_be_stable": true, "transition_levels": [{"charges": "+1/0", "above_valence_band_eV": 0.35, "below_conduction_band_eV": 1.44}], "formation_energy_with_fermi_level_at_valence_band_top_eV": {"+2": 0.5, "+1": 0.38, "0": 0.74}, "formation_energy_with_fermi_level_in_mid_gap_eV": 0.74, "growth_for_these_energies": {"favours_the_defect": "most", "chemical_potentials_from_elements_at_0_K_eV": {"Se": -0.09}, "in_equilibrium_with": ["solid Li₂Se from the Materials Project", "solid K₃AsSe₄ from the Materials Project", "solid K₂LiAs₃Se₆ (structure by analogy)"]}, "opposite_growth": {"chemical_potentials_from_elements_at_0_K_eV": {"Se": 0.0}, "in_equilibrium_with": ["elemental Se"], "adds_to_formation_energy_eV": 0.09}, "unpaired_electrons": {"+1": 1, "0": 0}, "capture_of_a_carrier": {"charge_before": 1, "captures": "electron", "zero_phonon_line_eV": 1.44, "relaxation_energy_eV": 0.63, "mean_phonon_energy_meV": 26, "huang_rhys_factor": 24.2, "classical_barrier_to_nonradiative_capture_eV": 0.26, "emission_peak_if_radiative_eV": 0.81, "emission_width_at_300_K_eV": 0.44}}, "ground_state": {"method": "r²SCAN+rVV10", "program": "our DFT code", "energy_above_hull_meV_per_atom": 0, "magnetic_order": "none"}, "notes_on_the_results": {"notes": ["Aligned by the mean electrostatic potential, HSE06's valence-band top lies 0.33 eV below r²SCAN+rVV10's, and its conduction-band bottom 0.31 eV above r²SCAN+rVV10's, whose gap is 1.16 eV with the supercell's settings. Unless it is said below, a deep level stays put while those edges move, so its depth changes by that edge's shift.", "At a charge of +1, with one unpaired electron and 84% of the atoms' spin on one As and three Se, one Li atom nearby moves 1.2 Å away from the site, and then has 4 Se at 2.57 to 2.82 Å, while one other Li atom moves 1.1 Å away from the site. At a charge of 0, one Li atom nearby moves 1.2 Å away from the site, and then has 4 Se at 2.59 to 2.86 Å, while one other Li atom moves 1.1 Å away from the site.", "At a charge of +2 it or the atoms near it can rearrange, but the best such structure that was found misses being stable by 0.12 eV where it comes nearest: one Li atom nearby moves 1.2 Å away from the site, and then has 4 Se at 2.59 to 2.79 Å, while one other Li atom moves 1.0 Å away from the site.", "At a charge of +1 the defect can capture an electron from the conduction-band bottom, which frees 1.44 eV. The atoms then move, by 4.2 amu^½ Å in mass-weighted distance, and give 0.63 eV to phonons, so the emission peaks at 0.81 eV. Of that relaxation, 0.12 eV is the correction for the cell's size, mostly for the ions' polarisation beyond it. The motion and its forces are only those within the cell. By the forces that set off that motion, the phonons' mean energy is 26 meV, and so the Huang–Rhys factor is 24. That makes the band 0.30 eV wide at half its height in the cold, and 0.44 eV at 300 K. The two states' parabolas cross 0.26 eV up, which is the classical barrier to capture without light. Any error in HSE06's gap passes into these energies. Stiff modes rule the phonons' mean energy, so the Huang–Rhys factor is a lower bound. In our tests in GaN, this method's emission peaks were 0.15 to 0.9 eV too low.", "No run was made at a negative charge, since the search stops where PBEsol shows no level of the defect's own for more electrons, so such a state isn't ruled out."]}, "run_times": {"this_property": ["Our DFT code, r²SCAN single point, 2 runs (8 atoms): 10 s (75 k-points) and 16 s (192 k-points) on 4 vCPUs (Intel Xeon).", "Our DFT code, r²SCAN single point with band energies, 3 runs (8 atoms): from 10 s (75 k-points, bands at 10 k-points) to 20 s (75 k-points, bands at 59 k-points) on 4 vCPUs (Intel Xeon), summing to 47 s.", "Our DFT code, HSE06 single point with band energies (8 atoms, 5×5×5 k-mesh, bands at 1 k-point): 72 s on 16 vCPUs (Intel Xeon).", "Our DFT code, r²SCAN DFPT Γ-point phonons, permittivity and Born charges with their ground state (8 atoms, 5×5×5 k-mesh, further k-points of its own for the field's response): 17 s on 16 vCPUs (AMD EPYC).", "pydefect, finite-size charge corrections, 7 runs: 2 to 3 s each on 4 vCPUs (AMD EPYC), summing to 15 s.", "Its runs, timed or not, include those on the perfect crystal, and any on an element, but not those behind its hull of competing phases."]}}